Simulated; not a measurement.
{"formula": "LuNi4Au", "space_group": "F-43m", "property": "surface energy and work function", "of": {"face": "(1 0 0)", "terminations": ["Au, with 2 Ni at 0.86 Å beneath it as cut", "2 Ni, with Lu at 0.85 Å beneath it as cut"]}, "method": {"name": "r²SCAN on a slab", "program": "dft", "known_error": "In our r²SCAN tests on four faces of Fe and Ni, work functions were 0.25 to 1.0 eV too low, and Fe's mean surface energy matched measurement; other magnets' are untested."}, "notes": ["The slab was started in the crystal's magnetic order, and no other was tried at the face.", "The surface stress is rough: in our test on one face of a metal, it went from 0.8 to 1.9 N/m with the mesh and the thickness.", "The moments are sizes, for each element's outermost atoms, however deep those lie. Each is within a sphere whose radius is about 0.4 of its atom's shortest bond, so a change in that bond at the face changes the value by that alone.", "The cut breaks 25.5 Ni–Au (2.84 Å), 17.0 Lu–Ni (2.84 Å), 17.0 Ni–Ni (2.44 Å) and 8.5 Lu–Au (2.97 Å) bonds per nm², for the two new faces together.", "The slab's two sides differ, so its energy and stress are their means, and any pair of numbers is in the order of the terminations.", "The slab is bare and stoichiometric. A learned potential (PET-OMat) chose its cut and starting positions, from which r²SCAN relaxed it, with its middle held. A reconstruction may have been missed, and no other thickness was tried.", "The values leave out spin–orbit coupling."], "caution": "The crystal's structure or ground state is in some doubt; see the notes after the results.", "structure": {"cell": {"a": 6.855}, "sites": [["Lu", "4a", 0, 0, 0], ["Ni", "16e", 0.6242, 0.6242, 0.6242], ["Au", "4c", 0.25, 0.25, 0.25]], "relaxed_in": "r²SCAN", "starting_structure": "a calculated one from the Materials Project", "slab": {"atoms": 18, "thickness_A": 10.3, "surface_cell": {"a": 4.85, "b": 4.85, "gamma": 90.0}}}, "values": {"mean_surface_energy_J_per_m2": 2.11, "work_function_eV": [4.9, 4.43], "mean_tensile_surface_stress_averaged_over_directions_N_per_m": 1.4, "outer_atoms_move_out_from_slab_middle_A": [{"Au": -0.21}, {"Ni": -0.08}], "moment_within_spheres_of_topmost_atoms_μB": [{"Ni": 0.67}, {"Ni": 0.55}], "their_moment_within_spheres_in_the_crystal_μB": [{"Ni": 0.39}, {"Ni": 0.39}]}, "ground_state": {"method": "r²SCAN", "program": "dft", "energy_above_hull_meV_per_atom": 4, "magnetic_order": "ferromagnetic"}, "notes_on_the_results": {"notes": ["Another cut of this face gives 2.05 J/m².", "The remaining notes are on the crystal's structure and ground state.", "DFT often gives a metal weak moments that the real one lacks, so this one's may not be real."]}, "run_times": {"this_property": ["The learned potential PET-OMat, first guess at the structure, which DFT may not use (6 atoms): 9 s on 4 vCPUs (Intel Xeon).", "The learned potential PET-OMat, screening and relaxations of candidate slabs, 3 runs (at most 96 atoms): from 52 s (1 face) to 1.7 min (7 faces) on 16 vCPUs, summing to 3.5 min.", "r²SCAN relaxation in a fixed cell, 5 runs (spin-polarised, cell with vacuum): from 37 s (18 atoms, 64 k-points, 4 steps) to 2.4 min (30 atoms, 48 k-points, 4 steps) on 16 vCPUs (AMD EPYC), summing to 8.4 min.", "r²SCAN single point, 7 runs (spin-polarised): from 36 s (18 atoms, 144 k-points, cell with vacuum) to 3.4 min (30 atoms, 96 k-points, cell with vacuum) on 16 vCPUs (AMD EPYC), summing to 15 min.", "r²SCAN single point, 2 runs (6 atoms, spin-polarised): 2.0 min (2,736 k-points) and 2.2 min (2,448 k-points) on 4 vCPUs (AMD EPYC).", "Together these used 7.6 vCPU-hours.", "These runs were for 5 cuts of its faces together."]}}